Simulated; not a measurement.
{"formula": "RbCeSn2Cl8", "space_group": "C2/m", "property": "refractive index and optical absorption", "method": {"name": "r²SCAN+U by independent particles, moved to HSE06's gap, without excitons, local fields, phonons or spin–orbit coupling", "program": "dft", "known_error": "We have no test on magnets, and in our tests on 54 other crystals with direct gaps over 1.2 eV, it missed the refractive index measured below the gap by 3% on average."}, "notes": ["Spin–orbit coupling, which is left out, splits a partly filled f shell, and may change the gap and this spectrum markedly.", "The onsets share the error of HSE06's gap. We have no test on such magnets, and in our tests on 44 magnetic insulators of 3d metals HSE06 missed the measured gap by 0.7 eV on average.", "Coordinates of k are in the reciprocal axes of the conventional cell.", "The remaining notes are on the crystal's structure and ground state.", "In our tests on UO₂, CeO₂ and CeF₃, the gap in r²SCAN+U was about 1 to 3 eV too narrow (against the measured gaps in Chen and Kaltsoyannis, J. Phys. Chem. C 126, 11426, 2022; Lukens et al., Chemical Science, 2023; and Itoh et al., Journal of Luminescence, 2009).", "r²SCAN+U can choose the wrong magnetic order, or give one to a crystal that really has none."], "caution": "Some of these results are doubtful; see the notes after them.", "structure": {"cell": {"a": 9.497, "b": 9.334, "c": 9.435, "beta": 94.64}, "sites": [["Rb", "2a", 0, 0, 0], ["Ce", "2c", 0, 0, 0.5], ["Sn", "4i", 0.5011, 0, 0.7499], ["Cl", "4i", 0.2977, 0, 0.5404], ["Cl", "4i", 0.3229, 0, 0.9312], ["Cl", "8j", 0.0258, 0.1981, 0.2858]], "relaxed_in": "r²SCAN+U (U = 1 eV on Ce)", "starting_structure": "a calculated one from the Alexandria database"}, "values": {"refractive_index_at_long_wavelengths": 1.7, "electronic_permittivity": 2.88, "refractive_index_at_589_nm": 1.72, "refractive_index_at_589_nm_by_polarisation": {"along a": 1.69, "perpendicular to the ab plane": 1.73, "along b": 1.75}, "birefringence_at_long_wavelengths": 0.048, "birefringence_at_589_nm": 0.054, "abbe_number": 37, "onset_of_direct_absorption_at_1_per_μm_eV": 5.28, "onset_above_band_gap_eV": 0.98, "onset_of_direct_absorption_at_10_per_μm_eV": 6.17, "direct_absorption_at_589_nm_per_μm": 0, "efficiency_of_an_ideal_solar_cell_0.5_μm_thick_by_direct_absorption_percent": 0.0}, "ground_state": {"method": "r²SCAN+U", "program": "dft", "energy_above_hull_meV_per_atom": 63, "magnetic_order": "ferromagnetic", "kind_of_order_is_decided_in_this_method": false}, "notes_on_the_results": {"notes": ["Every transition is moved up by 2.29 eV, which makes the least direct gap 4.41 eV, as in HSE06. The band gap in HSE06 is 4.30 eV, and without a phonon or the flip of a spin nothing is absorbed between the two.", "The transition across r²SCAN+U's least direct gap, at the zone-boundary point k = (1, 0, −0.5), is forbidden or nearly so: its Kane energy 2|p|²/m is under 0.01 eV. The first transition at that point whose mean Kane energy is 1 eV or more lies 2.07 eV higher.", "Direct absorption that is under 1 per μm, but can still matter in a thick piece, begins at the least direct gap of 4.41 eV.", "The polarisations' onsets lie close together: their spread, from where one reaches 1 per μm to where all do, is 0.08 eV.", "Up to 11 eV, the mean ε₂, smoothed by 0.1 eV, has a peak of 4.0 at 8.6 eV.", "The shift exceeds the gap that it corrects, so the strength of the absorption near the edge is uncertain. Where that absorption is strong, the index is uncertain too, even at long wavelengths. In a magnet one shift for all transitions is crude, and those within an ion's own shell, which colour many such crystals, are missing. r²SCAN+U misplaces the f levels of Ce, so the transitions from or to them are unreliable.", "The remaining notes are on the crystal's structure and ground state.", "The magnetic order is undecided, since the lowest states are too close to rank with confidence."]}, "run_times": {"this_property": ["HSE06 single point with band energies (12 atoms, 30 k-points, bands at 4 k-points, spin-polarised): 9.1 min on 16 vCPUs (Intel Xeon).", "r²SCAN+U single point with independent-particle optics, 2 runs (12 atoms, 96 k-points, spin-polarised): 28 s (1 k-point for the optics, 37 empty bands) and 11 min (84 empty bands, k·p interpolation between the k-points) on 16 vCPUs.", "Together these used 5.4 vCPU-hours."]}}